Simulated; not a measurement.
{"formula": "Rb3AgNi2F9", "space_group": "C2/m", "property": "relaxed structure and formation energy", "method": {"name": "r²SCAN+U (U = 2.4 eV on Ni)", "program": "dft", "known_error": "On oxides and halides with a U in our tests, it missed measured formation enthalpies by 0.03 eV per atom and volumes by 1% on average. Its competing phases and elements may have used any of our builds. Put on one zero, their energies agreed within 0.13 meV per atom in nine of ten, but about one magnetic run in fifty ended in another state."}, "notes": ["A learned potential took the relaxation's first steps, and DFT finished it. No distortion of lower symmetry was looked for, except any that an order of spins or orbitals brings, so the crystal may be unstable against one.", "The hull is built from a list of measured and predicted phases of these elements, in the same method. Most of those were relaxed by a learned potential and then loosely by DFT, which in a few left the potential's cell as it was.", "The energies of the metals with a U, and of O₂, F₂ and Cl₂, each have a shift that is fitted to measured formation enthalpies.", "In our tests on fluorides of Cr and Co, the method favoured the metal's higher valence by about 0.2 eV per metal atom, which bears on the energy above the hull.", "A label such as Rb1 counts that element's sites, in the structure's order.", "The formation energy is relative to bcc Rb, fcc Ag, Ni's fitted energy and F₂'s fitted energy.", "Our list of phases has no other structure of this formula, so none was compared.", "Its gap is called direct or indirect in the zone of the magnetic cell, which is twice as large as the crystal's primitive cell and folds its bands.", "r²SCAN+U can choose the wrong magnetic order, or give one to a crystal that really has none."], "caution": "Some of these results are doubtful; see the notes after them.", "values": {"formation_energy_eV_per_atom": -2.451, "energy_above_hull_meV_per_atom": 8, "band_gap_eV": 0.62, "gap_is_direct": false, "least_direct_gap_eV": 0.68, "density_g_per_cm3": 4.98, "volume_Å3_per_atom": 14.52, "magnetic_order": "antiferromagnetic", "kind_of_order_is_decided_in_this_method": true, "net_moment_μB_per_formula_unit": 0.0, "dimensions_of_bonding": 3, "is_polar": false, "nearest_neighbours_Å": {"Ni–F": 1.95, "Ag–F": 2.14, "Rb–F": 2.88}, "neighbours": {"Rb1": "12 F (6 at 2.91, 2 at 2.94 and 4 at 2.96 Å) [RbF₁₂ cuboctahedron]", "Rb2": "12 F at 2.88 to 3.07 Å [RbF₁₂ cuboctahedron]", "Ag": "6 F (4 at 2.14 and 2 at 2.42 Å) [AgF₆ octahedron, uneven bonds]", "Ni": "6 F at 1.95 to 2.07 Å [NiF₆ octahedron]", "F1 and F2": "2 Ni at 2.02 to 2.07 Å (180° apart) and 4 Rb at 2.91 to 2.97 Å", "F3": "1 Ni at 1.95 Å, 1 Ag at 2.42 Å (Ni–F–Ag 177°) and 4 Rb (1 at 2.88, 2 at 2.92 and 1 at 2.94 Å)", "F4": "1 Ni at 2.01 Å, 1 Ag at 2.14 Å (Ni–F–Ag 177°) and 4 Rb at 2.91 to 3.07 Å"}, "shortest_distances_of_other_pairs_Å": {"Rb–Ni": 3.55, "Rb–Ag": 3.56}, "lowest_mixture_of_other_formulas": [{"formula": "RbNiF3", "space_group": "Pm-3m", "share_of_atoms": 0.667, "formation_energy_eV_per_atom": -2.649, "structure_is_by_analogy": true}, {"formula": "RbAgF3", "space_group": "I4/mcm", "share_of_atoms": 0.333, "formation_energy_eV_per_atom": -2.08, "structure_is_from": "the Materials Project"}], "energy_above_that_mixture_meV_per_atom": 8}, "structure": {"cell": {"a": 10.329, "b": 5.814, "c": 7.26, "beta": 92.51}, "sites": [["Rb", "2a", 0, 0, 0], ["Rb", "4i", 0.3293, 0, 0.6663], ["Ag", "2c", 0, 0, 0.5], ["Ni", "4i", 0.3367, 0, 0.1552], ["F", "2b", 0, 0.5, 0], ["F", "4e", 0.25, 0.25, 0], ["F", "4i", 0.1894, 0, 0.3143], ["F", "8j", 0.0793, 0.259, 0.6806]], "relaxed_in": "r²SCAN+U (U = 2.4 eV on Ni)", "before_relaxation": {"source": "a calculated one from the Alexandria database", "space_group": "P-3m1", "cell": {"a": 5.973, "c": 7.347}, "sites": [["Rb", "1a", 0, 0, 0], ["Rb", "2d", "1/3", "2/3", 0.335], ["Ag", "1b", 0, 0, 0.5], ["Ni", "2d", "1/3", "2/3", 0.8441], ["F", "3e", 0.5, 0, 0], ["F", "6i", 0.1768, 0.8232, 0.6821]]}}, "notes_on_the_results": {"notes": ["The crystal's relaxation began in space group P-3m1 with 15 atoms in the primitive cell, and didn't keep that symmetry.", "Through its 6 F, Ag shares corners with 6 Ni. Through its 6 F, Ni shares corners with 3 Ag and 3 Ni (Ni–F–Ni 180°). That count leaves out Rb.", "The RbNiF₃ in the mixture lies 2 meV per atom below a measured form, which is in space group P6_3/mmc (COD 1526766).", "The pattern of the opposed spins is in doubt, since the order that was lowest in rougher runs seems to lack a change of structure by which the ground state gained.", "Against the structure on which the magnetic orders were first compared, the lowest one's relaxation strains the crystal by up to 3.1% and shifts atoms by up to 0.13 Å.", "Occupations of the d shells' natural orbitals, out of 1 for each spin, with U = 2.4 eV on Ni: Ni, majority 1.00 × 3, 0.98 × 2 and minority 1.00 × 3, 0.11 × 2.", "The crystal has moments on Ag, which has no U, and in our tests on such compounds the gap in r²SCAN+U was typically a third of HSE06's."]}, "run_times": {"relaxation_and_ground_state": ["The learned potential PET-OMat, first guess at the structure, which DFT may not use (15 atoms): 9 s on 4 vCPUs (AMD EPYC).", "r²SCAN+U single point (15 atoms, 4×4×4 k-mesh, spin-polarised): 37 s on 4 vCPUs (Intel Xeon).", "r²SCAN+U single point, 3 runs (30 atoms, spin-polarised, light settings): from 23 s (50 k-points) to 41 s (72 k-points) on 16 vCPUs (Intel Xeon), summing to 90 s.", "r²SCAN+U search for the lowest filling of the orbitals (15 atoms, 18 k-points, spin-polarised, light settings): 28 s on 4 vCPUs (Intel Xeon).", "r²SCAN+U single point, 7 runs (15 atoms): from 11 s (100 k-points, light settings) to 30 s (192 k-points, spin-polarised, light settings) on 4 vCPUs (Intel Xeon), summing to 2.7 min.", "r²SCAN+U single point, 12 runs (spin-polarised): from 13 s (30 atoms, 50 k-points, light settings) to 2.1 min (30 atoms, 288 k-points) on 16 vCPUs (Intel Xeon), summing to 9.9 min.", "r²SCAN+U relaxation, 4 runs (spin-polarised): from 15 s (15 atoms, 240 k-points, 4 steps) to 81 s (30 atoms, 90 k-points, 11 steps) on 16 vCPUs (Intel Xeon), summing to 3.6 min.", "r²SCAN+U single point with band energies, 3 runs (30 atoms, 288 k-points, spin-polarised): from 62 s (bands at 10 k-points) to 2.4 min (bands at 45 k-points) on 16 vCPUs (Intel Xeon), summing to 5.4 min.", "Together these used 5.7 vCPU-hours."]}}